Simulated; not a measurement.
{"formula": "Sr6PdAg2", "space_group": "P2_1/c", "property": "relaxed structure and formation energy", "method": {"name": "r²SCAN", "program": "dft", "known_error": "On alloys and other crystals with few anions or none in our tests, it missed measured formation enthalpies by 0.05 eV per atom and volumes by 1.5% on average. Its competing phases and elements may have used any of our builds. Put on one zero, their energies agreed within 0.13 meV per atom in nine of ten, but about one magnetic run in fifty ended in another state."}, "notes": ["A learned potential took the relaxation's first steps, and DFT finished it. No distortion of lower symmetry was looked for, except any that an order of spins or orbitals brings, so the crystal may be unstable against one.", "The hull is built from a list of measured and predicted phases of these elements, in the same method. Most of those were relaxed by a learned potential and then loosely by DFT, which in a few left the potential's cell as it was.", "In our tests the cohesive energies of 22 transition metals missed by 0.4 eV per atom on average, and a compound carries its elements' errors in proportion.", "The states at the Fermi level are averaged over about 0.1 eV.", "A label such as Sr1 counts that element's sites, in the structure's order.", "The formation energy is relative to fcc Sr (ferromagnetic in r²SCAN, unlike the real metal; the moments lower that metal by about 8 meV per Sr atom), fcc Pd (ferromagnetic in r²SCAN, unlike the real metal; the moments lower that metal by about 10 meV per Pd atom) and fcc Ag.", "Our list of phases has no other structure of this formula, so none was compared."], "structure": {"cell": {"a": 7.522, "b": 8.456, "c": 13.404, "beta": 124.03}, "sites": [["Sr", "4e", 0.0975, 0.1847, 0.4347], ["Sr", "4e", 0.2631, 0.6721, 0.4336], ["Sr", "4e", 0.3945, 0.0407, 0.2482], ["Pd", "2a", 0, 0, 0], ["Ag", "4e", 0.1957, 0.1147, 0.7461]], "relaxed_in": "r²SCAN", "before_relaxation": {"source": "a calculated one from the Alexandria database", "space_group": "P2_1/c", "cell": {"a": 7.488, "b": 8.551, "c": 13.291, "beta": 123.81}, "sites": [["Sr", "4e", 0.0969, 0.1847, 0.4368], ["Sr", "4e", 0.2693, 0.6723, 0.4345], ["Sr", "4e", 0.3958, 0.0392, 0.2509], ["Pd", "2a", 0, 0, 0], ["Ag", "4e", 0.1922, 0.1166, 0.7445]]}}, "values": {"formation_energy_eV_per_atom": -0.267, "energy_above_hull_meV_per_atom": 25, "cohesive_energy_eV_per_atom": 2.56, "band_gap_eV": 0.0, "states_at_fermi_level_per_eV_per_atom": 0.66, "unenhanced_sommerfeld_coefficient_mJ_per_K2_per_mol_of_atoms": 1.55, "density_g_per_cm3": 3.99, "volume_Å3_per_atom": 39.25, "magnetic_order": "none", "dimensions_of_bonding": 3, "is_polar": false, "nearest_neighbours_Å": {"Sr–Pd": 2.97, "Sr–Ag": 3.27}, "neighbours": {"Sr1": "1 Pd at 3.02 Å and 3 Ag (1 at 3.34, 1 at 3.45 and 1 at 3.86 Å)", "Sr2": "1 Pd at 2.97 Å and 3 Ag (1 at 3.32, 1 at 3.41 and 1 at 3.96 Å)", "Sr3": "1 Pd at 2.99 Å and 2 Ag at 3.27 and 3.31 Å", "Pd": "6 Sr (2 at 2.97, 2 at 2.99 and 2 at 3.02 Å) [octahedron]", "Ag": "8 Sr at 3.27 to 3.96 Å"}, "lowest_mixture_of_other_formulas": [{"formula": "Sr4Pd", "space_group": "I4/mmm", "share_of_atoms": 0.556, "formation_energy_eV_per_atom": -0.294, "structure_is_from": "OQMD"}, {"formula": "SrAg", "space_group": "Pnma", "share_of_atoms": 0.444, "formation_energy_eV_per_atom": -0.289, "structure_is_from": "the Materials Project"}], "energy_above_that_mixture_meV_per_atom": 25}, "notes_on_the_results": {"notes": ["No lower state came from starting with parallel spins."]}, "run_times": {"relaxation_and_ground_state": ["The learned potential PET-MAD, first guess at the structure, which DFT may not use (18 atoms): 8 s on 4 vCPUs (AMD EPYC).", "r²SCAN single point (18 atoms, 18 k-points, spin-polarised): 4.0 min on 4 vCPUs (Intel Xeon).", "r²SCAN single point, 3 runs (18 atoms, 60 k-points, light settings): from 18 s to 41 s (spin-polarised) on 16 vCPUs (Intel Xeon), summing to 98 s.", "r²SCAN relaxation, 2 runs (18 atoms): 42 s (140 k-points, 2 steps) and 61 s (60 k-points, 6 steps) on 16 vCPUs (Intel Xeon).", "r²SCAN single point with band energies (18 atoms, 72 k-points, bands at 119 k-points): 23 s on 16 vCPUs (AMD EPYC).", "Together these used 76 vCPU-minutes."]}}